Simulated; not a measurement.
{"formula": "Y5MgS6", "space_group": "C2/m", "property": "optical response and colour of a metal", "method": {"name": "r²SCAN", "program": "dft", "known_error": "In our tests on 21 metals, its reflectance near 633 nm missed the measured one by 4 percentage points in the median, but by 19 to 28 in copper, TiN and AuAl₂, and in an earlier test by 38 in VN."}, "notes": ["The spectrum is that of independent particles, without local fields or spin–orbit coupling. The free electrons' damping isn't calculated, but taken as 0.1 eV. The transitions between bands are smeared by 0.1 eV, and their lifetimes, which would smooth peaks and dips, are left out.", "A reflectance is a flat surface's at normal incidence, and the colour is that of its mirror reflection in daylight. They and ε are means over polarisations. The film is free-standing and has that mean ε, and the sunlight is AM1.5G. The sphere is far smaller than the wavelength, and a value for a range is a mean over photon energy.", "The lowest plasmon is taken as the first energy at which ε₁ rises through zero with an ε₂ under 2, or under 5 if that zero is sharp. The strongest peak of energy loss can lie far higher."], "values": {"unscreened_plasma_energy_of_free_electrons_eV": 3.71, "least_unscreened_plasma_energy_over_polarisations_eV": 3.12, "polarisation_of_plasmon_and_onset": "in the direction in which the crystal conducts best", "lowest_plasmon_eV": 2.81, "interband_onset_eV": null, "width_of_clear_window_above_plasmon_eV": 0.0, "reflectance_percent": {"450 nm": 30, "550 nm": 67, "633 nm": 75, "650 nm": 75}, "permittivity_at_633_nm": {"ε1": -6.8, "ε2": 3.4}, "interband_ε2": {"0.5 eV": 109, "0.75 eV": 61, "1 eV": 19, "1.25 eV": 9.7, "1.5 eV": 6.4, "2 eV": 3.0, "3 eV": 1.1, "5 eV": 3.4}, "plasmonic_quality_−ε1/ε2_at_633_nm": 2.0, "colour_CIELAB": {"L*": 85, "a*": -5, "b*": 36, "C*": 37}, "sunlight_absorbed_by_an_opaque_piece_percent": 31, "daylight_through_a_10_nm_film_percent": 73, "width_of_hyperbolic_range_eV": 0.0, "absorption_of_a_small_sphere_in_water_um2_per_um3": {"400 to 700 nm": 56, "700 to 1350 nm": 5.6}, "mean_interband_ε2_from_800_to_2500_nm": 36}, "structure": {"cell": {"a": 6.71, "b": 11.675, "c": 6.699, "beta": 109.59}, "sites": [["Y", "2a", 0, 0, 0], ["Y", "4g", 0, 0.3304, 0], ["Y", "4h", 0, 0.1669, 0.5], ["Mg", "2d", 0, 0.5, 0.5], ["S", "4i", 0.2632, 0, 0.741], ["S", "8j", 0.2398, 0.3405, 0.7414]], "relaxed_in": "r²SCAN", "starting_structure": "a calculated one from the Alexandria database"}, "ground_state": {"method": "r²SCAN", "program": "dft", "energy_above_hull_meV_per_atom": 47, "magnetic_order": "none"}, "notes_on_the_results": {"notes": ["The free electrons' plasma energy is 3.71 eV (4.4 at 54° from c, 3.5 along b and 3.1 at 35° from a). The plasmon is given for light polarised in the direction in which the crystal conducts best. With the transitions between bands, the lowest plasmon lies at 2.81 eV, where that polarisation's ε₁ rises through zero and ε₂, with the free electrons' part, is 1.4.", "Up to 8 eV, the mean ε₂ of the transitions between bands has a local peak of 111 at 0.5 eV. For light polarised in the direction in which the crystal conducts best, the ε₂ of the transitions between bands is already over 1 at 0.3 eV, the lowest energy that is looked at, so no onset is given. But it falls under 1 higher up. Counting only energies below 5 eV, it stays there longest from 3.41 eV, and that stretch ends at 4.13 eV. It is over 1 at the plasmon, so no clear window, in which it would stay under 1, opens there.", "At 633 nm, depending on the polarisation, the reflectance runs from 73 to 77%, a contrast of 4 points.", "Between 0.5 and 5 eV, a small sphere of it in water absorbs with its most prominent peak at 2.35 eV, where its cross-section for each volume is 117 μm² per μm³ and ε is −3.7 + 1.9i for the polarisation that absorbs most. The sphere's plasmon needs ε₁ near −3.5 and a small ε₂.", "From 7.66 eV to 8 eV, the highest that is looked at, ε₁ is negative for one polarisation and positive for another, and that is the widest of several such stretches. But to count as hyperbolic it has to be larger in size than ε₂ in both, and no such range is 0.05 eV wide. Within that stretch it comes nearest at 7.94 eV, where ε is −0.41 + 7.4i at 26° from a and 0.47 + 8.0i along b."]}, "run_times": {"this_property": ["r²SCAN single point with independent-particle optics (12 atoms, 294 k-points, 148 bands, k·p interpolation between the k-points): 48 s on 16 vCPUs (AMD EPYC)."]}}